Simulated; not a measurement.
{"formula": "CaPtZn2", "space_group": "Cmcm", "property": "optical response and colour of a metal", "method": {"name": "r²SCAN", "program": "dft", "known_error": "In our tests on 21 metals, its reflectance near 633 nm missed the measured one by 4 percentage points in the median, but by 19 to 28 in copper, TiN and AuAl₂, and in an earlier test by 38 in VN."}, "notes": ["The spectrum is that of independent particles, without local fields or spin–orbit coupling. The free electrons' damping isn't calculated, but taken as 0.1 eV. The transitions between bands are smeared by 0.1 eV, and their lifetimes, which would smooth peaks and dips, are left out.", "A reflectance is a flat surface's at normal incidence, and the colour is that of its mirror reflection in daylight. They and ε are means over polarisations. The film is free-standing and has that mean ε, and the sunlight is AM1.5G. The sphere is far smaller than the wavelength, and a value for a range is a mean over photon energy.", "The lowest plasmon is taken as the first energy at which ε₁ rises through zero with an ε₂ under 2, or under 5 if that zero is sharp. The strongest peak of energy loss can lie far higher. Over 8 eV ε₁ often grazes zero, so the plasmon can be many eV wide, and another zero could have counted. Its energy hasn't been tested against measurement."], "values": {"unscreened_plasma_energy_of_free_electrons_eV": 4.87, "least_unscreened_plasma_energy_over_polarisations_eV": 3.28, "polarisation_of_plasmon_and_onset": "along c", "lowest_plasmon_eV": 10.71, "interband_onset_eV": null, "reflectance_percent": {"450 nm": 54, "550 nm": 65, "633 nm": 68, "650 nm": 68}, "permittivity_at_633_nm": {"ε1": -13, "ε2": 18}, "interband_ε2": {"0.5 eV": 66, "0.75 eV": 43, "1 eV": 43, "1.25 eV": 33, "1.5 eV": 26, "2 eV": 16, "3 eV": 8.9, "5 eV": 3.6}, "plasmonic_quality_−ε1/ε2_at_633_nm": 0.73, "colour_CIELAB": {"L*": 84, "a*": -2, "b*": 8, "C*": 8}, "sunlight_absorbed_by_an_opaque_piece_percent": 33, "daylight_through_a_10_nm_film_percent": 29, "width_of_hyperbolic_range_eV": 0.0, "absorption_of_a_small_sphere_in_water_um2_per_um3": {"400 to 700 nm": 21, "700 to 1350 nm": 4.2}, "mean_interband_ε2_from_800_to_2500_nm": 40}, "structure": {"cell": {"a": 4.259, "b": 10.055, "c": 7.047}, "sites": [["Ca", "4c", 0, 0.0723, 0.25], ["Pt", "4c", 0, 0.7853, 0.25], ["Zn", "8f", 0, 0.3574, 0.0594]], "relaxed_in": "r²SCAN", "starting_structure": "a guess, made by putting other elements into a structure that a learned potential had relaxed, and scaling its cell"}, "ground_state": {"method": "r²SCAN", "program": "dft", "energy_above_hull_meV_per_atom": 26, "magnetic_order": "none"}, "notes_on_the_results": {"notes": ["The free electrons' plasma energy is 4.87 eV (5.0 along a, 3.3 along b and 6.0 along c). The plasmon is given for light polarised along c, where the crystal conducts best. That polarisation's ε₁ first rises through zero at 6.71 eV, but with an ε₂ of 2.6 that is too damped to count as a plasmon. With such a loss a zero counts only if its width is under a fifth of its energy, and this one's width is more than that energy. The lowest zero that is sharp, or has little loss, is the plasmon at 10.71 eV.", "For light polarised along c, the ε₂ of the transitions between bands is already over 1 at 0.3 eV, the lowest energy that is looked at, so no onset is given. A clear window, in which it stays under 1 just above the plasmon, is looked for only where the plasmon lies under 5 eV.", "At 633 nm, by axis, ε is −21 + 26i along a, −7.7 + 15i along b and −10 + 13i along c. Depending on the polarisation, it reflects 75% along a, 61% along b and 67% along c, a contrast of 13 points by the unrounded values.", "Between 0.5 and 5 eV, a small sphere of it in water absorbs with its most prominent peak at 4.76 eV, where its cross-section for each volume is 129 μm² per μm³ and ε is −2.2 + 2.5i for the polarisation that absorbs most. The sphere's plasmon needs ε₁ near −3.5 and a small ε₂.", "From 5.75 eV to 7.17 eV, ε₁ is negative for one polarisation and positive for another, and that is the widest of several such stretches. But to count as hyperbolic it has to be larger in size than ε₂ in both, and no such range is 0.05 eV wide. Within that stretch it comes nearest at 6.24 eV, where ε is 0.26 + 3.5i along a, 0.89 + 3.4i along b and −0.79 + 3.0i along c.", "The remaining notes are on the crystal's structure and ground state.", "Another structure of this formula, one from OQMD in space group Pnma, lies 24 meV per atom below the crystal."]}, "run_times": {"this_property": ["r²SCAN single point with independent-particle optics (8 atoms, 360 k-points, 119 bands, k·p interpolation between the k-points): 2.9 min on 4 vCPUs (Intel Xeon)."]}}